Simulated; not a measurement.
{"formula": "Sc3TiSb4", "space_group": "Cmmm", "property": "Mössbauer parameters", "of": {"nucleus": "121Sb"}, "method": {"name": "r²SCAN", "program": "dft", "known_error": "In our tests its isomer shifts missed 16 measured ones by 0.5 mm/s on average, and its quadrupole couplings missed 83 measured ones of various elements, three of them Sb's, by 10% in the median."}, "notes": ["The parameters are for atoms at rest. Velocities are for the γ ray of 37.13 keV. The coupling is eQVzz, for the ground level's tabulated quadrupole moment Q of −543 mb (Stone, IAEA, INDC(NDS)-0833, 2021). A site's number counts its element's sites in the structure's order.", "The hyperfine field rests on the calculated magnetic order, leaves out its orbital and dipolar parts, and isn't given as a value. At Sb in Pd₂MnSb it was 15% too large (Phys. Rev. C 13, OSTI 7362589).", "The isomer shift is against InSb, from the density at the nucleus by a straight line that is fitted to the measured shifts of 16 sites. In our tests that line put InSb itself at +0.47 mm/s, and not at zero. How well it ranks similar crystals hasn't been tested.", "Spin–orbit coupling is left out, which can move the gradients at and beside Sb. In our tests it moved some heavy elements' by next to nothing, and Bi's in Bi₂Se₃ by over half.", "The gradients are those of the magnetic state, whose order, uneven filling of the orbitals or slight distortion can give a site a gradient or an asymmetry that the structure's symmetry forbids.", "The remaining notes are on the crystal's structure and ground state.", "r²SCAN can give a metal moments that are too large, or that the real one lacks, and can choose the wrong order."], "caution": "Some of these results are doubtful; see the notes after them.", "structure": {"cell": {"a": 8.232, "b": 11.623, "c": 4.102}, "sites": [["Sc", "2a", 0, 0, 0], ["Sc", "4f", 0.25, 0.25, 0.5], ["Ti", "2b", 0.5, 0, 0], ["Sb", "4h", 0.2583, 0, 0.5], ["Sb", "4i", 0, 0.2537, 0]], "relaxed_in": "r²SCAN", "starting_structure": "a calculated one from the Alexandria database"}, "values": {"sites": {"Sb1": {"isomer_shift_mm_per_s": 1.26, "quadrupole_coupling_mm_per_s": 1.59, "Vzz_1e21_V_per_m2": -3.64, "asymmetry": 0.09, "Vzz_axis": "along b (towards a neighbouring Sc)", "contact_hyperfine_field_T": null}, "Sb2": {"isomer_shift_mm_per_s": 1.3, "quadrupole_coupling_mm_per_s": -1.67, "Vzz_1e21_V_per_m2": 3.82, "asymmetry": 0.17, "Vzz_axis": "along b (along its bonds to Sc and Ti)", "contact_hyperfine_field_T": null}}, "mean_isomer_shift_mm_per_s": 1.28}, "ground_state": {"method": "r²SCAN", "program": "dft", "energy_above_hull_meV_per_atom": 52, "magnetic_order": "antiferromagnetic"}, "notes_on_the_results": {"notes": ["At Sb1, a coarser mesh of k-points changes the quadrupole coupling by 0.25 mm/s.", "At Sb1 the calculation gives a contact hyperfine field of size 4.6 T.", "At Sb2, a coarser mesh of k-points changes the quadrupole coupling by 0.09 mm/s.", "At Sb2 the calculation gives a contact hyperfine field of size 3.0 T.", "By Löwdin's projections, Sb1's valence shell holds 1.62 s and 4.03 p electrons, of which the p orbital along the axis of Vzz holds 1.36 electrons, and the two across it 1.33 each on average; Sb2's valence shell holds 1.61 s and 4.06 p electrons, of which the p orbital along the axis of Vzz holds 1.34 electrons, and the two across it 1.36 each on average. These counts move charge from anions to cations, so they compare only between sites with like neighbours, and to about 0.03 electron. In our tests an imbalance of under 0.2 electron followed the gradient poorly. In a few test crystals an s electron was worth about −19 mm/s of shift, and a p electron +1."]}, "run_times": {"this_property": ["r²SCAN single point with electric field gradients, 2 runs (16 atoms, spin-polarised): 85 s (216 k-points) and 2.7 min (504 k-points) on 16 vCPUs (AMD EPYC).", "r²SCAN single point (16 atoms, 216 k-points, spin-polarised): 1.9 min on 16 vCPUs (AMD EPYC).", "Together these used 96 vCPU-minutes."]}}